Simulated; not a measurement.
{"formula": "TiTaTe4", "space_group": "C2/m", "property": "relaxed structure and formation energy", "method": {"name": "r²SCAN+rVV10", "program": "dft", "known_error": "On layered crystals in our tests, it missed measured formation enthalpies by 0.08 eV per atom and volumes by 1.9% on average. Its competing phases and elements may have used any of our builds. Put on one zero, their energies agreed within 0.13 meV per atom in nine of ten, but about one magnetic run in fifty ended in another state."}, "notes": ["A learned potential took the relaxation's first steps, and DFT finished it. No distortion of lower symmetry was looked for, except any that an order of spins or orbitals brings, so the crystal may be unstable against one.", "The values with spin–orbit coupling rest on a further run, with no atom moved. All the others leave it out.", "The hull is built from a list of measured and predicted phases of these elements, in the same method. Most of those were relaxed by a learned potential and then loosely by DFT, which in a few left the potential's cell as it was.", "In our tests the cohesive energies of 22 transition metals missed by 0.4 eV per atom on average, and a compound carries its elements' errors in proportion.", "The states at the Fermi level are averaged over about 0.1 eV.", "A label such as Te1 counts that element's sites, in the structure's order.", "The formation energy is relative to ω-Ti (lower in r²SCAN+rVV10 than its usual form), bcc Ta and trigonal Te."], "caution": "Some of these results are doubtful; see the notes after them.", "values": {"formation_energy_eV_per_atom": -0.611, "energy_above_hull_meV_per_atom": 18, "cohesive_energy_eV_per_atom": 4.49, "band_gap_eV": 0.0, "states_at_fermi_level_per_eV_per_atom": 0.53, "unenhanced_sommerfeld_coefficient_mJ_per_K2_per_mol_of_atoms": 1.26, "density_g_per_cm3": 7.46, "volume_Å3_per_atom": 27.43, "magnetic_order": "none", "formation_energy_with_spin_orbit_eV_per_atom": -0.607, "band_gap_with_spin_orbit_eV": 0.0, "states_at_fermi_level_with_spin_orbit_per_eV_per_atom": 0.55, "dimensions_of_bonding": 2, "is_polar": false, "nearest_neighbours_Å": {"Ti–Te": 2.77, "Ta–Te": 2.78}, "neighbours": {"Ti": "6 Te at 2.77 Å [TiTe₆ octahedron, angles 84 to 96°]", "Ta": "6 Te (2 at 2.78 and 4 at 2.79 Å) [TaTe₆ octahedron, angles 84 to 96°]", "Te1": "1 Ti at 2.77 Å and 2 Ta at 2.79 Å", "Te2": "2 Ti at 2.77 Å and 1 Ta at 2.78 Å"}, "shortest_distances_of_other_pairs_Å": {"Ti–Ti": 3.74, "Ta–Ta": 3.74, "Ti–Ta": 3.75}, "lowest_mixture_of_other_formulas": [{"formula": "TaTe2", "space_group": "C2/m", "share_of_atoms": 0.5, "formation_energy_eV_per_atom": -0.428, "structure_is_from": "the Materials Project"}, {"formula": "TiTe2", "space_group": "P-3m1", "share_of_atoms": 0.5, "formation_energy_eV_per_atom": -0.83, "structure_is_from": "the Materials Project"}], "energy_above_that_mixture_meV_per_atom": 18}, "structure": {"cell": {"a": 15.029, "b": 3.744, "c": 6.489, "beta": 115.63}, "sites": [["Ti", "2a", 0, 0, 0], ["Ta", "2d", 0, 0.5, 0.5], ["Te", "4i", 0.1294, 0, 0.4601], ["Te", "4i", 0.3718, 0, 0.0361]], "relaxed_in": "r²SCAN+rVV10", "before_relaxation": {"source": "a calculated one from the Open Quantum Materials Database", "space_group": "C2/m", "cell": {"a": 15.285, "b": 3.73, "c": 6.478, "beta": 115.03}, "sites": [["Ti", "2a", 0, 0, 0], ["Ta", "2d", 0, 0.5, 0.5], ["Te", "4i", 0.1289, 0, 0.4583], ["Te", "4i", 0.3726, 0, 0.0368]]}}, "notes_on_the_results": {"notes": ["Through its 6 Te, Ti shares edges with 2 Ti and 4 Ta. Through its 6 Te, Ta shares edges with 4 Ti and 2 Ta.", "The strongest bonds, judged by their lengths, form layers, and the shortest contact between those is Te–Te at 3.91 Å.", "Another structure of this formula, one from the Materials Project in space group P-3m1, lies 1 meV per atom above the crystal, which counts as a tie, and has nearly the same volume.", "No lower state came from starting with parallel or opposed spins. The first, coarse run had moments, which died in the relaxation."]}, "run_times": {"relaxation_and_ground_state": ["The learned potential PET-MAD, first guess at the structure, which DFT may not use (6 atoms): 12 s on 4 vCPUs (AMD EPYC).", "r²SCAN+rVV10 single point, 4 runs (6 atoms): from 9 s (324 k-points, light settings) to 11 s (48 k-points, spin-polarised) on 4 vCPUs (AMD EPYC), summing to 40 s.", "r²SCAN+rVV10 single point, 7 runs (spin-polarised, light settings): from 7 s (6 atoms, 288 k-points) to 28 s (12 atoms, 162 k-points) on 16 vCPUs (AMD EPYC), summing to 1.9 min.", "r²SCAN+rVV10 relaxation, 3 runs (6 atoms): from 21 s (588 k-points, 7 steps) to 25 s (240 k-points, spin-polarised, 8 steps) on 16 vCPUs (AMD EPYC), summing to 68 s.", "r²SCAN+rVV10 single point with band energies (6 atoms, 288 k-points, bands at 372 k-points): 9 s on 16 vCPUs (AMD EPYC).", "r²SCAN+rVV10 single point with density of states (6 atoms, 135 k-points, 1,080-point k-mesh for the density of states): 9 s on 16 vCPUs (AMD EPYC).", "r²SCAN+rVV10+SOC single point with density of states (6 atoms, 135 k-points, 1,080-point k-mesh for the density of states): 27 s on 16 vCPUs (AMD EPYC).", "Together these used 65 vCPU-minutes."]}}